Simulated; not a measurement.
{"formula": "BaCu2Sb4", "space_group": "Fddd", "property": "Mössbauer parameters", "of": {"nucleus": "121Sb"}, "method": {"name": "r²SCAN+rVV10", "program": "dft", "known_error": "In our tests its isomer shifts missed 16 measured ones by 0.5 mm/s on average, and its quadrupole couplings missed 83 measured ones of various elements, three of them Sb's, by 10% in the median."}, "notes": ["The parameters are for atoms at rest. Velocities are for the γ ray of 37.13 keV. The coupling is eQVzz, for the ground level's tabulated quadrupole moment Q of −543 mb (Stone, IAEA, INDC(NDS)-0833, 2021).", "The isomer shift is against InSb, from the density at the nucleus by a straight line that is fitted to the measured shifts of 16 sites. In our tests that line put InSb itself at +0.47 mm/s, and not at zero. How well it ranks similar crystals hasn't been tested.", "Spin–orbit coupling is left out, which can move the gradients at and beside Sb. In our tests it moved some heavy elements' by next to nothing, and Bi's in Bi₂Se₃ by over half."], "structure": {"origin_choice": 2, "cell": {"a": 6.389, "b": 11.025, "c": 22.657}, "sites": [["Ba", "8a", 0.125, 0.125, 0.125], ["Cu", "16g", 0.125, 0.125, 0.4934], ["Sb", "32h", 0.0622, 0.3017, 0.5656]], "relaxed_in": "r²SCAN+rVV10", "starting_structure": "a guess, made by putting other elements into another crystal's structure, and relaxing or resizing it with learned potentials"}, "values": {"sites": {"Sb": {"isomer_shift_mm_per_s": -0.34, "quadrupole_coupling_mm_per_s": 14.02, "Vzz_1e21_V_per_m2": -32.0, "asymmetry": 0.8, "Vzz_axis": "at 33° to its shortest bond (to Cu)"}}}, "ground_state": {"method": "r²SCAN+rVV10", "program": "dft", "energy_above_hull_meV_per_atom": 98, "magnetic_order": "none"}, "notes_on_the_results": {"notes": ["By Löwdin's projections, Sb's valence shell holds 1.68 s and 3.60 p electrons, of which the p orbital along the axis of Vzz holds 1.46 electrons, and the two across it 1.07 each on average. These counts move charge from anions to cations, so they compare only between sites with like neighbours, and to about 0.03 electron. In our tests such counts followed large changes of a gradient, but not always those of about 10%. In a few test crystals an s electron was worth about −19 mm/s of shift, and a p electron +1."]}, "run_times": {"this_property": ["r²SCAN+rVV10 single point with electric field gradients, 2 runs (14 atoms): 37 s (448 k-points) and 59 s (256 k-points) on 16 vCPUs (Intel Xeon).", "r²SCAN+rVV10 single point (14 atoms, 256 k-points): 96 s on 16 vCPUs (Intel Xeon).", "Together these used 51 vCPU-minutes."]}}